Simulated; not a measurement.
{"formula": "LiUHfS4", "space_group": "Imma", "property": "band gap", "method": {"name": "HSE06, without phonons or spin–orbit coupling", "program": "dft", "known_error": "In our tests HSE06 left no gap in two magnets that are measured to have one of about 1 eV or more."}, "notes": ["The calculation keeps the crystal's symmetry, so it could miss a gap that needs orbitals or charges to order, or atoms to pair.", "The remaining notes are on the crystal's structure and ground state.", "A partly filled 5f shell has several states in r²SCAN, and a calculation can end in one that is up to 0.1 eV per atom above the lowest, with another gap and another ranking of the magnetic orders.", "The ground state's moments on uranium are the spins alone, without the orbital moments that spin–orbit coupling brings. The real moments on uranium, and their order, may be quite different, or they may vanish.", "r²SCAN puts the filled 5f levels of uranium too high and the empty ones too low, which can close a gap.", "r²SCAN can give a metal moments that are too large, or that the real one lacks, and can choose the wrong order."], "caution": "The crystal's structure or ground state is in some doubt; see the notes after the results.", "values": {"band_gap_eV": 0.0}, "structure": {"cell": {"a": 7.453, "b": 8.004, "c": 11.057}, "sites": [["Li", "4e", 0, 0.25, 0.6268], ["U", "4a", 0, 0, 0], ["Hf", "4c", 0.25, 0.25, 0.25], ["S", "8h", 0, 0.0269, 0.2506], ["S", "8i", 0.2521, 0.25, 0.0193]], "relaxed_in": "r²SCAN", "starting_structure": "a calculated one from the Alexandria database"}, "ground_state": {"method": "r²SCAN", "program": "dft", "energy_above_hull_meV_per_atom": 43, "band_gap_eV": 0.0, "band_gap_with_spin_orbit_eV": 0.0, "magnetic_order": "antiferromagnetic", "kind_of_order_is_decided_in_this_method": false}, "notes_on_the_results": {"notes": ["The valence and conduction bands overlap, by at least 0.05 eV.", "The remaining notes are on the crystal's structure and ground state.", "The magnetic order is undecided, since the lowest states are too close to rank with confidence."]}, "run_times": {"this_property": ["HSE06 single point with band energies, 2 runs (28 atoms, 24 k-points, bands at 9 k-points, spin-polarised): 87 min to 3.0 h each on 32 vCPUs (Intel Xeon).", "PBEsol+U single point, 3 runs (28 atoms, 4 k-points, spin-polarised): 23 s to 6.1 min each on 4 vCPUs (Intel Xeon), summing to 7.0 min.", "PBEsol+U search for the lowest filling of the orbitals (28 atoms, 4 k-points, spin-polarised, light settings): 5.5 min on 4 vCPUs (Intel Xeon).", "HSE06 single point with band energies, with its SCF unconverged, 4 runs (28 atoms, 24 k-points, bands at 9 k-points, spin-polarised): 7.8 to 21 min each on 32 vCPUs (Intel Xeon), summing to 46 min.", "Together these used 169 vCPU-hours."]}}